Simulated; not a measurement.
{"formula": "Ag2CdSiSe2S2", "space_group": "C2", "property": "Pockels effect", "method": {"name": "r²SCAN perturbation theory for χ⁽²⁾, the Raman tensors, the Born charges and the vibrations at Γ, in a clamped cell at 0 K and at low optical frequency", "program": "The DFT code, with our own scripts for combining those by Veithen, Gonze and Ghosez's formula", "known_error": "In our tests on three crystals whose gaps in r²SCAN are under 1.5 eV, CdSe's r was 0.9 times the measured one, GaAs's 1.4 times, and CuCl's had the wrong sign."}, "notes": ["r is in Voigt's notation, with x along a, y along b and z normal to both. Symmetry gives the entries that aren't listed, and all change sign in the inverted crystal.", "Each largest value is over all polarisations of the light and directions of the field. The field's sense, which isn't given, is the one that makes r positive, and its parts' signs follow that.", "A field E changes the refractive index n by −n³rE/2.", "The electrons' and the ions' parts are given for the six largest entries only.", "The remaining notes are on the crystal's structure and ground state.", "r²SCAN puts Cu's and Ag's filled d levels too high, so such a compound's gap is typically 0.6 to 1.1 eV too narrow, and can close."], "structure": {"cell": {"a": 13.061, "b": 5.675, "c": 5.685, "beta": 115.06}, "sites": [["Ag", "4c", 0.2498, 0, 0.2875], ["Cd", "2a", 0, 0.5184, 0], ["Si", "2b", 0, 0.0255, 0.5], ["Se", "4c", 0.1207, 0.7959, 0.8344], ["S", "4c", 0.1065, 0.2337, 0.3819]], "relaxed_in": "r²SCAN", "starting_structure": "a calculated one from the Open Quantum Materials Database"}, "values": {"largest_r_pm_per_V": 3.58, "largest_n3r_pm_per_V": 60.1, "largest_n3r_over_the_permittivity_along_the_field_pm_per_V": 6.12, "of_the_largest_r": {"light_polarised": "at θ = 43° from z and φ = 58° from x", "field": "at θ = 41° from z and φ = 74° from x", "electrons_part_pm_per_V": 1.85, "ions_part_pm_per_V": 1.73, "clamped_permittivity_along_the_field": 9.88, "vibrations_that_give_most": [{"frequency_cm-1": 118, "part_pm_per_V": 0.68, "kinetic_energy": "47% on Se and 40% on Ag"}, {"frequency_cm-1": 129, "part_pm_per_V": 0.32, "kinetic_energy": "46% on Se, 23% on Ag and 20% on Cd"}]}, "of_the_largest_n3r_over_the_permittivity": {"light_polarised": "at θ = 41° from z and φ = 59° from x", "field": "at θ = 43° from z and φ = 61° from x", "refractive_index": 2.561, "r_pm_per_V": 3.54, "electrons_part_pm_per_V": 1.87, "ions_part_pm_per_V": 1.66, "clamped_permittivity_along_the_field": 9.7, "vibrations_that_give_most": [{"frequency_cm-1": 118, "part_pm_per_V": 0.7, "kinetic_energy": "47% on Se and 40% on Ag"}, {"frequency_cm-1": 129, "part_pm_per_V": 0.32, "kinetic_energy": "46% on Se, 23% on Ag and 20% on Cd"}]}, "r_pm_per_V": {"r43": 2.28, "r32": 2.22, "r52": 2.08, "r63": 1.83, "r12": -1.65, "r41": 1.36, "r61": -1.21, "r22": 0.57}, "electrons_parts_pm_per_V": {"r43": 1.09, "r32": 1.04, "r52": 0.9, "r63": 0.91, "r12": -0.14, "r41": 0.93}, "ions_parts_pm_per_V": {"r43": 1.19, "r32": 1.17, "r52": 1.19, "r63": 0.92, "r12": -1.5, "r41": 0.43}, "refractive_indices_for_light_polarised": {"at θ = 53° from z and φ = 180° from x": 2.524, "along b": 2.531, "at θ = 37° from z and φ = 0° from x": 2.578}}, "ground_state": {"method": "r²SCAN", "program": "dft", "energy_above_hull_meV_per_atom": 33, "magnetic_order": "none"}, "notes_on_the_results": {"notes": ["The electrons' response keeps r²SCAN's own gap, which is about 1.1 eV on its k-mesh, though a mesh can miss the band edges. The cell is clamped, as above its acoustic resonances, so the part that a piezoelectric strain adds is left out.", "The product n³r is largest for about the same light and field as r."]}, "run_times": {"this_property": ["r²SCAN DFPT Raman tensors and χ⁽²⁾ with their ground state (8 atoms, 4×4×4 k-mesh, 8×8×8 k-mesh for the density and further k-points of its own for the field's response): 7.1 min on 16 vCPUs (AMD EPYC).", "r²SCAN DFPT Γ-point phonons, permittivity and Born charges with their ground state (8 atoms, 128 k-points, further k-points of its own for the field's response): 4.7 min on 16 vCPUs (Intel Xeon).", "Together these used 3.2 vCPU-hours."]}}